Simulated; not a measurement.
{"formula": "Zr6BI12", "space_group": "R-3", "property": "magnetic moments under pressure", "method": {"name": "r²SCAN+rVV10, from cells of slightly less and more volume with the shape and atoms relaxed, at 0 K", "program": "dft", "known_error": "In our tests of r²SCAN on three strongly magnetic metals, the net moment's fall with pressure was within 12% of the measured one in two of them, but three times too small in YFe₂, and in 29 crystals whose d ln m/d ln V was 1 or more, another meta-GGA found no magnetic order in half, and typically differed by a factor of two in the rest."}, "notes": ["The values leave out spin–orbit coupling.", "The remaining notes are on the crystal's structure and ground state.", "Without a U, r²SCAN+rVV10 can turn an insulating oxide or halide with moments into a metal.", "r²SCAN+rVV10 can give a metal moments that are too large, or that the real one lacks, and can choose the wrong order."], "caution": "The crystal's structure or ground state is in some doubt; see the notes after the results.", "values": {"log_moment_slope_with_log_volume": null, "hydrostatic_bulk_modulus_GPa": 20.6}, "structure": {"cell": {"a": 14.618, "c": 10.037}, "sites": [["Zr", "18f", 0.0414, 0.1456, 0.8661], ["B", "3a", 0, 0, 0], ["I", "18f", 0.0222, 0.5862, 0.6656], ["I", "18f", 0.0511, 0.1779, 0.3262]], "relaxed_in": "r²SCAN+rVV10", "starting_structure": "a calculated one from the Materials Project"}, "ground_state": {"method": "r²SCAN+rVV10", "program": "dft", "energy_above_hull_meV_per_atom": 0, "magnetic_order": "ferromagnetic", "kind_of_order_is_decided_in_this_method": false}, "notes_on_the_results": {"notes": ["With 2% less and more volume (steps of 0.02 in ln V), and the shape and atoms relaxed, in the same magnetic order, the pressure changes by +0.43 and −0.39 GPa, which is a bulk modulus of 20.6 GPa. Each 1% of volume changes a by 0.26% and c by 0.49%.", "The moments are lost when squeezed, so no slope is given. From the squeezed cell to the stretched one, the integral of the spin density's size is 0.000, 0.054 and 0.060 μB per atom.", "The remaining notes are on the crystal's structure and ground state.", "The magnetic order is undecided, since a rougher run with opposed spins, which are slight within the atomic spheres, ended near or below parallel spins and wasn't followed up.", "The moments vanish in a run with spin–orbit coupling, so the magnetic order that is given may exist only without it."]}, "run_times": {"this_property": ["r²SCAN+rVV10 relaxation in a fixed cell, 9 runs (19 atoms, 162 k-points, spin-polarised): from 42 s (1 step) to 2.5 min (4 steps) on 16 vCPUs (AMD EPYC), summing to 17 min."]}}